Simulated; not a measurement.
{"material": "I4₁md TaP(001) on I-43d Y₂C₃(110)", "family": "joints between two conductors", "design": {"substrate": "Y2C3", "film": "TaP", "fit": 1}, "method": "One abrupt interface between two stoichiometric slabs in vacuum, at 0 K, with the film strained to the substrate. Indices are on the axes of each space group's standard setting. Each crystal was relaxed beforehand in r²SCAN+rVV10 in VASP. The learned potential PET-MAD ranked its faces and endings, and with D3 chose the arrangement, and but for magnetic metals and some other magnets set the film's thinning and inner displacements and each slab's far face, which DFT holds as they are. On earlier builds of our DFT code (PAW, 480 eV, dipole correction), r²SCAN+rVV10 first relaxed up to 6 Å on each side of the interface, and the same atoms of each slab alone, for up to three pairs of endings. The reported pair is the one that then had the highest work of separation less the cost of its two cuts, which is the potential's less what the bare slabs gain in DFT. The (001) of TaP is cut with its metal outermost. Wherever its bare slab's outer plane isn't yet wholly of P, the method starts that slab again with its outer bilayer slid and turned over, so that each Ta lies over an atom of P in the next bilayer, and each P over one of Ta. The film is then joined to the substrate again. PET-MAD, with D3, tries 48 placings of the two relaxed slabs as rigid bodies, and r²SCAN+rVV10 relaxes the best. That cell ends 0.79 J/m² above the first, so the first is reported. In the reported joined cell, TaP's outer plane is still wholly of Ta. The other bare slab is the search's own, and may not be its lowest.", "check_against_measurements": {"summary": "The works were compared with published values for 30 pairs. The 6 pairs of solid elements, whose values rest on estimated surface energies, were 0.27 J/m² off (root mean square), but the 24 of a metal on a carbide, nitride or boride, mostly measured as liquid drops and then raised by 28% (the median by which the solid metals' calculated surface energies exceed their liquids' measured surface tensions), were 1.3 J/m² too high on average, and their differences hardly beat predicting none (1.15 against 1.26 J/m²). The work functions of 41 faces, nearly all of elements, were 0.31 eV off, and 0.11 eV too low on average. Works between other compounds, and the distance, are unchecked. About a fifth of the library was added after this comparison: most of its magnets, ordered alloys and semimetals, every crystal of over 24 atoms, and those with Pr, Nd or a noble gas.", "properties": {"work of separation": {"bar": "missed, with an error in a change of 1.18 J/m², against a bar of 0.45 and 1.44 for predicting no change", "least_change_taken_as_resolved": "1.45 J/m²"}, "contact potential": {"bar": "missed, with an error in a change of 0.41 eV, against a bar of 0.30 and 0.82 for predicting no change", "least_change_taken_as_resolved": "0.45 eV"}}}, "warnings": ["Nothing tests how far the two crystals would react in time, or whether this interface could be grown. Other faces, endings or oxygen contents can give very different values."], "caution": "Some of these results are doubtful; see the notes after them.", "substrate": {"formula": "Y2C3", "space_group": "I-43d", "lattice_lengths_A": [8.221, 8.221, 8.221], "face": "(110)", "cells_in_the_ending": 1, "outer_planes_before_relaxing": "C, Y at 0.3 Å, C₃ at 1.1 Å, C at 1.5 Å", "on_the_relaxed_bare_face": "each element's outermost atom lies at a depth of 0.0 Å for C and 0.1 Å for Y", "bare_work_function_eV": 2.78}, "film": {"formula": "TaP", "space_group": "I4_1md", "lattice_lengths_A": [3.318, 3.318, 11.35], "face": "(001)", "cells_in_the_ending": 1, "outer_planes_before_relaxing": "Ta, P at 0.9 Å, Ta at 2.8 Å", "on_the_relaxed_bare_face": "each element's outermost atom lies at a depth of 0.0 Å for P and 0.9 Å for Ta", "note": "The lattice lengths are the unstrained crystal's, and the bare levels the strained film's.", "bare_work_function_eV": 4.43}, "fit": "9 cells of TaP(001) on 2 of Y₂C₃(110), with [2-10] along [1-1-1], in 95.6 Å² and 170 atoms; the film is strained by +1.2% and −4.6% in the plane and +2.0% along its normal", "values": {"work_of_separation_J_per_m2": 1.76, "shortest_distance_across_A": 2.0, "contact_potential_eV": 1.66}, "standard_errors": {}, "definitions": {"work_of_separation_J_per_m2": "The energy to part the interface into two relaxed slabs, with the film still strained.", "shortest_distance_across_A": "The shortest distance between an atom of the substrate and one of the film.", "contact_potential_eV": "The film's work function less the substrate's, on the bare faces that join."}, "search": ["the learned potential PET-MAD, with D3's dispersion, relaxed 30 placings of 3 pairs of endings, and has a work of separation of 3.53 J/m² for this one, against its own bare slabs", "Y₂C₃ ends, before relaxing and in one cell of its face, in C, Y at 0.3 Å, C₃ at 1.1 Å, C at 1.5 Å", "TaP ends, before relaxing and in one cell of its face, in Ta, P at 0.9 Å, Ta at 2.8 Å"], "other_endings": ["ranked 0.24 J/m² behind, before the first pair was started again, was the pair with Y₂C₃ ending in Y₂C, Y at 0.6 Å, C₃ at 1.4 Å, C at 1.7 Å", "ranked 0.92 J/m² behind, before the first pair was started again, was the pair with Y₂C₃ ending in YC, Y at 0.6 Å, C₃ at 1.4 Å, C at 1.7 Å (the cut goes through a plane of Y₂C₂, and leaves it partly filled, with YC)", "only the first pair of endings was started again, so the others' values aren't given"], "bonding": "shortest distance across 2.00 Å (Ta–C, the film's atom first); contacts within 1.17 times their covalent radii and 0.7 Å of both atoms' shortest: Ta–C 14.6 per nm² at 2.00–2.53 Å, Ta–Y 1.0 per nm² at 2.79 Å, P–Y 2.1 per nm² at 2.93–3.07 Å", "structure": {"cell_A": [[7.119, 0.0, 0.0], [2.373, 13.424, 0.0], [0.0, 0.0, 38.4]], "symbols": "Y Y C Y C C C C Y C Y Y C Y C C C C Y C Y Y C Y C C C C Y C Y Y C Y C C C C Y C Y Y C Y C C C C Y C Y Y C Y C C C C Y C Y Y C Y C C C C Y C Y Y C Y C C C C Y C P Ta P Ta P Ta P Ta P Ta P Ta P Ta P Ta P Ta P Ta P Ta P Ta P Ta P Ta P Ta P Ta P Ta P Ta P Ta P Ta P Ta P Ta P Ta P Ta P Ta P Ta P Ta P Ta P Ta P Ta P Ta P Ta P Ta P Ta P Ta P Ta P Ta P Ta P Ta P Ta P Ta P Ta P Ta P Ta P Ta", "substrate_atoms": 80, "positions_from_the_learned_potential_A": [[7.2, 4.45, 6.74], [1.34, 1.01, 6.81], [8.18, 6.69, 7.1], [4.99, 1.96, 7.42], [1.92, 5.9, 7.71], [5.29, 5.64, 7.62], [4.89, 4.4, 7.82], [7.5, 2.73, 8.22], [2.57, 3.74, 8.98], [0.85, 1.82, 9.15], [2.84, 0.11, 9.61], [8.8, 13.35, 9.56], [4.51, 1.89, 9.67], [6.17, 3.66, 10.12], [3.73, 2.29, 10.72], [1.44, 4.45, 11.05], [2.18, 5.55, 10.89], [5.73, 6.01, 11.2], [1.42, 2.02, 11.82], [4.95, 6.56, 12.15], [4.94, 1.02, 12.35], [3.76, 4.36, 12.42], [6.23, 3.1, 12.62], [7.25, 5.34, 13.04], [7.15, 2.87, 13.59], [3.48, 2.21, 13.92], [2.62, 1.17, 13.91], [2.22, 5.56, 14.04], [0.39, 0.36, 14.41], [3.12, 5.49, 15.0], [5.36, 3.19, 15.15], [1.71, 3.27, 15.3], [6.48, 5.29, 15.73], [4.0, 0.38, 15.9], [6.47, 5.34, 17.07], [6.47, 1.35, 16.24], [6.64, 1.44, 17.54], [3.72, 2.64, 16.89], [4.01, 5.18, 17.11], [2.73, 3.17, 17.64], [4.83, 11.16, 6.74], [6.09, 7.72, 6.81], [5.81, 13.41, 7.1], [2.62, 8.67, 7.42], [6.67, 12.61, 7.71], [2.92, 12.36, 7.62], [2.52, 11.11, 7.82], [5.12, 9.44, 8.22], [7.31, 10.45, 8.98], [5.6, 8.53, 9.15], [7.59, 6.82, 9.61], [4.05, 6.64, 9.56], [2.13, 8.6, 9.67], [3.8, 10.38, 10.12], [8.47, 9.0, 10.72], [6.19, 11.16, 11.05], [6.93, 12.27, 10.89], [3.36, 12.72, 11.2], [6.17, 8.73, 11.82], [2.58, 13.28, 12.15], [2.63, 7.72, 12.45], [8.58, 11.07, 12.4], [3.78, 9.94, 12.67], [5.08, 12.01, 13.09], [4.39, 9.24, 13.63], [8.23, 8.85, 14.11], [7.19, 8.06, 14.14], [7.3, 12.18, 14.2], [5.03, 7.25, 14.74], [8.27, 11.94, 15.08], [2.88, 9.92, 15.44], [6.42, 10.17, 15.84], [4.56, 11.92, 15.77], [8.32, 6.88, 16.16], [5.02, 12.14, 17.06], [3.89, 7.93, 17.5], [4.68, 8.81, 16.87], [8.23, 9.0, 17.1], [2.58, 12.52, 17.13], [8.44, 10.16, 17.73], [3.83, 4.72, 31.66], [1.72, 3.97, 30.68], [3.17, 3.23, 28.75], [2.38, 5.46, 27.75], [1.72, 3.97, 25.86], [3.83, 4.72, 24.88], [2.4, 5.46, 22.97], [3.2, 3.23, 21.95], [3.94, 4.75, 20.04], [6.12, 5.51, 19.13], [5.15, 7.7, 31.66], [3.04, 6.95, 30.68], [4.49, 6.21, 28.75], [3.7, 8.45, 27.75], [3.04, 6.96, 25.86], [5.15, 7.7, 24.88], [3.71, 8.45, 23.0], [4.52, 6.22, 21.99], [5.28, 7.71, 20.08], [7.4, 8.54, 19.09], [8.05, 6.21, 31.66], [5.94, 5.46, 30.68], [7.39, 4.72, 28.75], [6.6, 6.96, 27.75], [5.94, 5.47, 25.86], [8.05, 6.21, 24.88], [6.61, 6.96, 22.99], [7.4, 4.74, 22.02], [8.13, 6.27, 20.13], [3.12, 7.02, 19.23], [6.47, 10.68, 31.66], [4.36, 9.93, 30.68], [5.81, 9.2, 28.75], [5.02, 11.43, 27.75], [4.36, 9.94, 25.86], [6.47, 10.69, 24.88], [5.0, 11.43, 22.99], [5.8, 9.2, 22.03], [6.32, 10.64, 20.09], [8.5, 11.36, 19.43], [2.25, 9.19, 31.66], [7.26, 8.44, 30.68], [1.59, 7.7, 28.75], [7.92, 9.94, 27.75], [7.26, 8.45, 25.86], [2.25, 9.2, 24.88], [7.91, 9.94, 22.99], [1.6, 7.71, 22.05], [2.34, 9.18, 20.2], [4.36, 9.79, 18.9], [5.41, 0.24, 31.66], [5.68, 12.92, 30.68], [7.13, 12.18, 28.75], [3.96, 0.99, 27.75], [5.68, 12.92, 25.86], [5.41, 0.25, 24.88], [3.96, 1.0, 22.98], [7.09, 12.16, 22.03], [5.26, 0.25, 20.1], [0.31, 1.06, 19.39], [3.57, 12.17, 31.66], [8.58, 11.43, 30.68], [2.91, 10.69, 28.75], [9.24, 12.92, 27.75], [8.58, 11.43, 25.86], [3.57, 12.18, 24.88], [9.22, 12.94, 22.98], [2.9, 10.7, 22.05], [3.54, 12.17, 20.08], [5.57, 12.78, 18.98], [6.73, 3.22, 31.66], [4.62, 2.48, 30.68], [6.07, 1.74, 28.75], [5.28, 3.97, 27.75], [4.62, 2.48, 25.86], [6.73, 3.23, 24.88], [5.28, 3.99, 22.98], [6.06, 1.75, 22.01], [6.68, 3.28, 20.1], [1.77, 3.97, 19.21], [2.51, 1.73, 31.66], [0.4, 0.98, 30.68], [1.86, 0.25, 28.75], [1.06, 2.48, 27.75], [0.4, 0.99, 25.86], [2.51, 1.74, 24.88], [1.08, 2.49, 22.96], [1.86, 0.23, 22.01], [2.56, 1.68, 20.06], [4.6, 2.46, 18.96]], "relaxed_positions_A": [[7.2, 4.45, 6.74], [1.34, 1.01, 6.81], [8.18, 6.69, 7.1], [4.99, 1.96, 7.42], [1.92, 5.9, 7.71], [5.29, 5.64, 7.62], [4.89, 4.4, 7.82], [7.5, 2.73, 8.22], [2.57, 3.74, 8.98], [0.85, 1.82, 9.15], [2.84, 0.11, 9.61], [8.8, 13.35, 9.56], [4.51, 1.89, 9.67], [6.17, 3.66, 10.12], [3.73, 2.29, 10.72], [1.44, 4.45, 11.05], [2.18, 5.55, 10.89], [5.73, 6.01, 11.2], [1.42, 2.02, 11.82], [4.95, 6.56, 12.15], [4.97, 1.06, 12.39], [3.77, 4.36, 12.42], [6.2, 3.14, 12.55], [7.21, 5.31, 13.03], [6.94, 2.69, 13.59], [3.5, 2.25, 13.89], [2.62, 1.23, 13.93], [2.21, 5.54, 14.0], [0.38, 0.42, 14.46], [3.1, 5.52, 14.97], [5.4, 3.15, 15.39], [1.73, 3.29, 15.28], [6.51, 5.25, 15.61], [3.97, 0.38, 15.93], [6.43, 5.36, 16.95], [6.96, 1.37, 16.66], [6.04, 1.83, 17.48], [3.5, 2.63, 16.84], [3.93, 5.2, 17.1], [2.58, 3.19, 17.63], [4.83, 11.16, 6.74], [6.09, 7.72, 6.81], [5.81, 13.41, 7.1], [2.62, 8.67, 7.42], [6.67, 12.61, 7.71], [2.92, 12.36, 7.62], [2.52, 11.11, 7.82], [5.12, 9.44, 8.22], [7.31, 10.45, 8.98], [5.6, 8.53, 9.15], [7.59, 6.82, 9.61], [4.05, 6.64, 9.56], [2.13, 8.6, 9.67], [3.8, 10.38, 10.12], [8.47, 9.0, 10.72], [6.19, 11.16, 11.05], [6.93, 12.27, 10.89], [3.36, 12.72, 11.2], [6.17, 8.73, 11.82], [2.58, 13.28, 12.15], [2.6, 7.72, 12.45], [8.57, 11.09, 12.41], [3.7, 10.01, 12.77], [5.05, 12.03, 13.1], [4.39, 9.22, 13.59], [8.2, 8.88, 14.09], [7.2, 8.04, 14.1], [7.29, 12.19, 14.2], [5.03, 7.24, 14.75], [8.3, 12.01, 15.05], [2.88, 9.92, 15.39], [6.49, 10.19, 15.8], [4.62, 11.93, 15.74], [8.32, 6.88, 16.18], [5.09, 12.11, 17.04], [3.89, 7.97, 17.4], [4.73, 8.86, 16.84], [8.28, 8.99, 17.07], [2.68, 12.37, 17.07], [8.46, 10.21, 17.64], [3.83, 4.79, 31.64], [1.72, 4.05, 30.66], [3.17, 3.31, 28.73], [2.38, 5.54, 27.73], [1.72, 4.05, 25.84], [3.83, 4.8, 24.86], [2.39, 5.53, 22.94], [3.17, 3.3, 21.9], [3.93, 4.84, 20.01], [6.09, 5.58, 19.02], [5.15, 7.78, 31.64], [3.04, 7.03, 30.66], [4.49, 6.29, 28.73], [3.7, 8.53, 27.73], [3.04, 7.04, 25.84], [5.15, 7.78, 24.86], [3.71, 8.53, 22.97], [4.51, 6.3, 21.94], [5.28, 7.77, 20.03], [7.39, 8.64, 19.03], [8.05, 6.29, 31.64], [5.94, 5.54, 30.66], [7.39, 4.8, 28.73], [6.6, 7.04, 27.73], [5.94, 5.55, 25.84], [8.05, 6.29, 24.86], [6.6, 7.03, 22.96], [7.38, 4.81, 21.96], [8.09, 6.37, 20.07], [3.1, 7.09, 19.19], [6.47, 10.76, 31.64], [4.36, 10.01, 30.66], [5.81, 9.27, 28.73], [5.02, 11.51, 27.73], [4.36, 10.02, 25.84], [6.46, 10.77, 24.86], [5.01, 11.51, 22.97], [5.8, 9.26, 21.99], [6.32, 10.73, 20.07], [8.5, 11.43, 19.35], [2.25, 9.27, 31.64], [7.26, 8.52, 30.66], [1.59, 7.78, 28.73], [7.92, 10.02, 27.73], [7.26, 8.53, 25.84], [2.25, 9.28, 24.86], [7.91, 10.02, 22.97], [1.6, 7.78, 22.01], [2.35, 9.24, 20.16], [4.37, 9.89, 18.85], [5.41, 0.32, 31.64], [5.68, 13.0, 30.66], [7.13, 12.26, 28.73], [3.96, 1.07, 27.73], [5.67, 13.0, 25.84], [5.41, 0.33, 24.86], [3.95, 1.08, 22.94], [7.1, 12.25, 21.97], [5.32, 0.3, 20.03], [0.32, 1.12, 19.13], [3.56, 12.25, 31.64], [8.58, 11.5, 30.66], [2.91, 10.77, 28.73], [9.24, 13.0, 27.73], [8.57, 11.51, 25.84], [3.56, 12.26, 24.86], [9.22, 13.01, 22.95], [2.9, 10.78, 22.0], [3.54, 12.26, 20.01], [5.61, 12.86, 18.95], [6.73, 3.3, 31.64], [4.62, 2.55, 30.66], [6.07, 1.82, 28.73], [5.28, 4.05, 27.73], [4.62, 2.56, 25.84], [6.73, 3.31, 24.86], [5.27, 4.05, 22.94], [6.05, 1.82, 21.93], [6.68, 3.36, 20.0], [1.74, 4.1, 19.21], [2.51, 1.81, 31.64], [0.4, 1.06, 30.66], [1.85, 0.32, 28.73], [1.06, 2.56, 27.73], [0.4, 1.07, 25.84], [2.51, 1.82, 24.86], [1.06, 2.56, 22.93], [1.84, 0.31, 21.94], [2.5, 1.72, 20.02], [4.57, 2.47, 18.83]], "largest_force_eV_per_A": 0.095}, "notes_on_the_results": {"warnings": ["TaP has few states at its Fermi level, which its faces, strain or doping can therefore move, and it's calculated without spin–orbit coupling.", "The joined cell has rearranged, moving an atom of C in Y₂C₃ by 1.5 Å, and another search could end elsewhere.", "Alone, the slab of TaP has rearranged, moving an atom of Ta by 2.0 Å. Its bare levels are that slab's, and the work is measured against it.", "The new slab is one more start, and not a search of the face's reconstructions, and the second joined cell is one more placing. A lower joined cell would have a higher work, and could have another line-up and dipole. The comparison with measurements had each search's own bare slabs and joined cell, so it doesn't test a work that is found this way.", "The pairs of endings were ranked before this one was started again, and another could come first if it were too. The standard errors don't allow for that."]}, "run_times": ["structure search with the learned potential PET-MAD and D3 (170 atoms): 474 s on 16 vCPUs (AMD EPYC).", "r²SCAN+rVV10 relaxation of a slab in our DFT code, 4 runs (90 to 170 atoms): 135 to 1,013 s each on 16 vCPUs (AMD EPYC, Intel Xeon).", "r²SCAN+rVV10 single point of a slab in our DFT code, 3 runs (170 atoms): 288 to 447 s each on 60 vCPUs (AMD EPYC, Intel Xeon).", "r²SCAN+rVV10 relaxation of a slab in our DFT code, 3 runs (80 atoms): 465 to 805 s each on 16 vCPUs (AMD EPYC).", "r²SCAN+rVV10 single point of a slab in our DFT code, 3 runs (80 atoms): 421 to 746 s each on 16 vCPUs (AMD EPYC).", "r²SCAN+rVV10 single point of a slab in our DFT code (90 atoms): 174 s on 16 vCPUs (AMD EPYC).", "r²SCAN+rVV10 single point of a slab in our DFT code, 2 runs (170 atoms): 437 to 480 s each on 32 vCPUs (AMD EPYC).", "r²SCAN+rVV10 single point of a slab in our DFT code, 3 runs (80 to 90 atoms): 184 to 209 s each on 16 vCPUs (AMD EPYC, Intel Xeon).", "r²SCAN+rVV10 relaxation of a slab in our DFT code (90 atoms): 176 s on 8 vCPUs (AMD EPYC).", "search of a film's placings with the learned potential PET-MAD and D3 (170 atoms): 68 s on 16 vCPUs (AMD EPYC).", "r²SCAN+rVV10 relaxation of a slab in our DFT code (170 atoms): 932 s on 16 vCPUs (Intel Xeon)."]}